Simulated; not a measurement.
{"step": "WO2I* → WO2* + I*", "face": "tetragonal WSi₂(112)", "about": "Part of a network of reactions for the thermal atomic layer deposition of WSi2 on itself. The slab was cut from the crystal at rev-vdW-DF2's lattice (a = 3.226, c = 7.858 Å), and is 8.4 Å thick, with its lowest 57% of atoms held and Si outermost. In rev-vdW-DF2 it had the lowest surface energy of 19 endings of 9 low-index faces that aren't polar, each in its smallest cell, at chemical potentials midway between those of the film's equilibria with its two neighbouring solids. In rev-vdW-DF2's tests of this slab with Cl, CO and an adatom, a finer k-mesh than the energies' moved an energy of adsorption by up to 0.005 eV (0.3%), a wider cell (where the site was the same) by 0.04 eV (2.4%), and more held layers by 0.09 eV (5.5%), where the percentages are of those energies' mean size. Its outer atoms shift off their symmetric places, in patterns that lie within 0.02 eV a cell of one another. The film is taken to be this form of the crystal, though it may grow in another, or be amorphous.", "method": "Plane-wave PAW DFT in our DFT code. rev-vdW-DF2 made the structures and vibrations, from starts that learned potentials proposed, and r²SCAN+rVV10, optB88-vdW and RPBE are single points on those structures. optB88-vdW is close kin to rev-vdW-DF2, so their agreement shows little, and RPBE has no dispersion, so it binds large fragments too weakly. A star marks what is adsorbed. Each fragment is alone in its cell on a clean face, where a film that grows is crowded and rough. Energies are electronic, with no zero-point energy unless they say so. The slab is W24Si60, with its lowest 48 atoms held, in a cell of 1.24 nm² by 25 Å, with a dipole correction. Its k-mesh is 2×2 shifted for structures and 3×3 for energies, which are extrapolated from a Gaussian smearing of 0.2 eV. Each energy had a search for lower electronic states. rev-vdW-DF2's also tested for a magnet, and the other methods have spin only where it found one. Wavenumbers are with the slab held still, so by the reduced mass the stretch of a bond to one of its atoms is too low, by up to about half where that atom is much the lighter. Reactants and products are each at their lowest found, and apart, from runs that aren't among those timed here. Atoms count as bonded within 1.22 times the sum of their covalent radii plus 0.1 Å, and hollows of different stacking aren't told apart.", "search": "The learned potential PET-MAD began 18 scans and 40 guesses with the bonds half made, and refined the lowest, which it also tried at 24 other places. Another learned potential climbed from 32 copies of the lowest tops. DFT tried 3 of the lowest paths, and a lower one may exist. Moves between sites and conformers are taken to be faster than the step. One calculator jumped between all these structures, which is the likely cause of any warning on its trajectory's energy.", "known_errors": ["Against 15 barriers of small molecules on Ru, Rh, Ir and NiAl, derived from measurements (three are those of functionals that match molecular beams, one of them RPBE), the mean absolute error was 0.41 eV (46% of the mean size) in rev-vdW-DF2, 0.50 (55%) in r²SCAN+rVV10, 0.35 (39%) in optB88-vdW and 0.16 (18%) in RPBE. On average rev-vdW-DF2 put the 7 from the gas 0.56 eV (77%) too low, the 5 splittings on the surface 0.29 eV (31%) too low and the 3 recombinations 0.28 eV (22%) too high. In rev-vdW-DF2, 29 differences between them of over 0.2 eV (0.87 on average) were 58% off, and 86% had the right sign. So rev-vdW-DF2 missed our pass mark (0.2 eV and 25%, with differences under 50% off and 85% right in sign). RPBE met it. Trends between faces are barely tested. No measured case had a halogen, a precursor or a large ligand, or was on Mo or a silicide.", "In all 26 whole reactions that were checked against tabulated enthalpies (of metal halides, carbonyls and RuO₄), all four methods put the way from the gaseous precursor to the film too far uphill, by a mean 1.6 to 1.9 eV a molecule (47% to 57% of the mean size). Their spread doesn't show this error, and how it's shared among the steps is unknown.", "A random 162 steps were searched again on PET-MAD alone, about three times as hard and from another seed. In rev-vdW-DF2 its top was over 0.1 eV lower (about 14% of a typical barrier) in 24, and that much higher in 11. Only 10 of the lower ones were converged saddles that lead to the products, and those were at most 0.5 eV lower.", "As a test of the program alone, VASP made r²SCAN+rVV10 single points on the same structures for 1099 steps of smaller fragments without spin. Its barriers differed from our DFT code's by a mean 0.004 eV (0.6% of their mean size), and by at most 0.03."], "outcome": "The top is a saddle that was converged on DFT's forces, with a negative curvature along its mode. DFT relaxations from its two sides gave the structures before and after it. Those could stop at 0.05 eV/Å, so either may be a shelf and no true minimum.", "top_above_the_reactants_eV": {"rev-vdW-DF2": 0.16, "r²SCAN+rVV10": 0.19, "optB88-vdW": 0.17, "RPBE": 0.15, "range": "0.04 eV, 24% of their mean size (0.03 eV without RPBE)"}, "reaction_energy_eV": {"rev-vdW-DF2": 0.04, "r²SCAN+rVV10": 0.04, "optB88-vdW": 0.05, "RPBE": -0.06, "range": "0.11 eV, of values near zero (0.01 eV without RPBE)", "signs": "differ, but only by RPBE's"}, "rates": {"about": "By transition-state theory, at kT/h over the highest in free energy of the top and the two sides, with no tunnelling, diffusion or count of equivalent paths. Where two fragments meet, a constant is per site, and is to be multiplied by both coverages. The adsorbate's atoms vibrate harmonically on a rigid slab, with imaginary modes and those under 50 cm⁻¹ raised to that, which understates the entropy of what is loosely bound.", "°C": [200, 300, 400], "forward": {"rev-vdW-DF2_zero_point_change_to_the_top_eV": -0.01, "rev-vdW-DF2_prefactor_over_the_top_at_300_°C_per_s": "1.8e+12", "log10_rate_constant_per_s": {"rev-vdW-DF2": [10.7, 10.9, 11.1], "r²SCAN+rVV10": [10.3, 10.7, 10.9], "optB88-vdW": [10.5, 10.8, 11.0], "RPBE": [10.8, 11.0, 11.2], "range": [0.5, 0.3, 0.3], "range_without_RPBE": [0.4, 0.2, 0.2]}}, "backward": {"rev-vdW-DF2_zero_point_change_to_the_top_eV": 0.0, "rev-vdW-DF2_prefactor_over_the_top_at_300_°C_per_s": "1.5e+12", "log10_rate_constant_per_s": {"rev-vdW-DF2": [11.0, 11.2, 11.3], "r²SCAN+rVV10": [10.6, 10.9, 11.1], "optB88-vdW": [10.9, 11.1, 11.3], "RPBE": [9.9, 10.3, 10.6], "range": [1.1, 0.9, 0.7], "range_without_RPBE": [0.4, 0.3, 0.2]}}}, "in_rev-vdW-DF2": {"apart": {"WO2I*": "W to 5 Si and 2 W; O to 1 Si (×2)", "WO2*": "W to 5 Si and 2 W; O to 1 Si (×2)", "I*": "I to 1 Si"}, "along_the_path": {"before": {"eV_against_the_top_on_the_structures_mesh": -0.15, "parting_W1–I2_Å": 2.76, "bonded": "W to 5 Si and 2 W; O to 1 Si (×2)"}, "top": {"eV_against_the_top_on_the_structures_mesh": 0.0, "parting_W1–I2_Å": 3.32, "bonded": "W to 5 Si and 2 W; I to 1 Si; O to 1 Si (×2)"}, "after": {"eV_against_the_top_on_the_structures_mesh": -0.11, "parting_W1–I2_Å": 4.54, "bonded": "W to 5 Si and 2 W; I to 1 Si; O to 1 Si (×2)"}}, "at_the_top": {"bonds_to_the_slab_Å": {"W1–Si(s)": [2.57, 2.58, 2.64, 2.79, 2.89], "W1–W(s)": [3.21, 3.35], "I2–Si(s)": [2.76], "O3–Si(s)": [1.7], "O4–Si(s)": [1.74]}, "own_bonds_Å": {"W1–I2": 3.32, "W1–O3": 1.92, "W1–O4": 1.89}, "bader_charge_e": -1.77, "bader_charges_e": {"W1": 1.19, "I2": -0.36, "O3": -1.31, "O4": -1.29}, "work_function_eV": {"clean": 4.63, "with_it": 4.87}, "d_band_centre_of_the_bonded_atoms_when_clean_eV": -0.31, "largest_move_of_a_slab_atom_Å": 0.49, "wavenumbers_cm-1": "27i 37 91 99 115 147 223 263 479 534 585 600", "structure_Å": "W1 0.00 0.00 0.79; I2 1.05 2.61 2.55; O3 -1.66 0.67 1.48; O4 0.76 -1.60 1.46; Si(s) 0.07 -0.07 -1.77; W(s) 2.54 -0.84 -1.23; W(s) -0.70 2.36 -1.26; Si(s) -1.57 -1.68 -0.49; Si(s) 1.67 1.51 -0.47; Si(s) 1.14 -2.55 0.05; Si(s) -2.48 1.03 0.02; Si(s) 1.12 3.83 0.08"}}, "doubts": ["Some of these results are doubtful; see the notes after them."], "notes_on_the_results": {"doubts": ["WO2* moves distant atoms of the slab by up to 0.41 Å, so its energy may include a change of the face itself."]}, "run_times": ["a search for a fragment's poses with the learned potential PET-MAD (88 atoms): 468 s on 16 vCPUs (AMD EPYC).", "a search for a step's saddles with the learned potential PET-MAD (88 atoms): 724 s on 16 vCPUs (AMD EPYC).", "rev-vdW-DF2 search for a saddle and its ends in our DFT code, with the learned potential PET-MAD choosing the steps, 2 runs (88 atoms): 422 to 497 s each on 16 vCPUs (AMD EPYC).", "rev-vdW-DF2 relaxation of a slab in our DFT code (84 atoms): 26 s on 16 vCPUs (AMD EPYC).", "rev-vdW-DF2 single point on a slab in our DFT code, with a search for lower electronic states, 3 runs (84 to 88 atoms): 16 to 370 s each on 16 vCPUs (AMD EPYC, Intel Xeon).", "r²SCAN+rVV10 single point on a slab in our DFT code, with a search for lower electronic states, 2 runs (84 to 88 atoms): 82 to 238 s each on 16 vCPUs (AMD EPYC, Intel Xeon).", "optB88-vdW single point on a slab in our DFT code, with a search for lower electronic states, 2 runs (84 to 88 atoms): 29 to 40 s each on 16 vCPUs (AMD EPYC).", "RPBE single point on a slab in our DFT code, with a search for lower electronic states, 2 runs (84 to 88 atoms): 19 to 28 s each on 16 vCPUs (AMD EPYC).", "searches for saddles and their ends with a learned potential, and not DFT (88 atoms): 14 s on one shared H100.", "rev-vdW-DF2 force constants of an adsorbate by finite differences in our DFT code (88 atoms): 303 s on 16 vCPUs (AMD EPYC)."]}